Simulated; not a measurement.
{"formula": "Mg3IrO6", "space_group": "R-3", "property": "band gap and magnetic moments under pressure", "method": {"name": "r²SCAN, from cells of slightly less and more volume with the shape and atoms relaxed, at 0 K", "program": "dft", "known_error": "In our tests of r²SCAN on nine mostly stiff crystals without moments, the gap's dE/d ln V was on average 1.0 eV from the measured one and its dE/dP 7 meV per GPa, though a soft crystal's error per GPa can be many times that, and those tests say nothing of a magnet's slopes."}, "notes": ["The slopes leave out spin–orbit coupling, which can change them.", "The remaining notes are on the crystal's structure and ground state.", "With spin–orbit coupling a gap in r²SCAN is usually too narrow, so it needn't be nearer the real one than the gap without.", "The magnetic orders were compared without spin–orbit coupling, which is strong on Ir, and can change which is lowest.", "r²SCAN can choose the wrong magnetic order, or give one to a crystal that really has none."], "caution": "Some of these results are doubtful; see the notes after them.", "values": {"gap_slope_with_pressure_meV_per_GPa": -2.4, "gap_slope_with_log_volume_eV": 0.34, "least_direct_gap_slope_with_log_volume_eV": 0.18, "log_moment_slope_with_log_volume": 0.14, "hydrostatic_bulk_modulus_GPa": 144}, "structure": {"cell": {"a": 8.58, "c": 10.181}, "sites": [["Mg", "18f", 0.0423, 0.2677, 0.2072], ["Ir", "3a", 0, 0, 0], ["Ir", "3b", 0, 0, 0.5], ["O", "18f", 0.024, 0.1868, 0.8837], ["O", "18f", 0.0241, 0.2005, 0.3991]], "relaxed_in": "r²SCAN", "starting_structure": "a calculated one from the Alexandria database"}, "ground_state": {"method": "r²SCAN", "program": "dft", "energy_above_hull_meV_per_atom": 27, "band_gap_eV": 0.79, "band_gap_with_spin_orbit_eV": 0.45, "magnetic_order": "ferrimagnetic"}, "notes_on_the_results": {"notes": ["With 2% less and more volume (steps of 0.02 in ln V), and the shape and atoms relaxed, in the same magnetic order, the pressure changes by +3.02 and −2.76 GPa, which is a bulk modulus of 144 GPa. Each 1% of volume changes a by 0.30% and c by 0.40%.", "The r²SCAN gap changes by −7 meV when squeezed and by +7 meV when stretched, so dE/d ln V is 0.34 eV and dE/dP is −2.4 meV per GPa.", "The least direct gap changes by −4 meV when squeezed and by +3 meV when stretched, so its dE/d ln V is 0.18 eV and its dE/dP is −1.2 meV per GPa.", "The integral of the spin density's size, which is 0.28 μB per atom, changes by −0.29% when squeezed and by +0.27% when stretched, so d ln m/d ln V is 0.14.", "A slope of under 1 eV in the volume is within the method's error, so even its sign is unsure.", "The remaining notes are on the crystal's structure and ground state.", "Its opposed Ir moments are equal, as in an antiferromagnet, and it counts as ferrimagnetic only because no symmetry relates their sites.", "Without a U, the gap in r²SCAN of a compound with moments on an open d shell can be several times too narrow."]}, "run_times": {"this_property": ["r²SCAN relaxation in a fixed cell, 5 runs (20 atoms, 196 k-points, spin-polarised): from 38 s (1 step) to 56 s (3 steps) on 16 vCPUs (AMD EPYC), summing to 3.8 min.", "r²SCAN single point with band energies, 3 runs (20 atoms, 196 k-points, bands at 36 k-points, spin-polarised): 14 to 41 s each on 16 vCPUs (AMD EPYC), summing to 75 s.", "Together these used 81 vCPU-minutes."]}}